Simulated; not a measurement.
{"formula": "PdAu3", "space_group": "Pm-3m", "property": "relaxed structure and ground state", "method": {"name": "PBE", "program": "VASP 6.6.1", "in_general": "The crystal is relaxed with density functional theory in VASP, a plane-wave PAW code, using PBE, a GGA functional, with spin. DFT starts from a learned potential's guess (PET-MAD or PET-OMat) where that lies near the starting structure, and from the starting structure too where the guess goes far. A few collinear magnetic orders are tried wherever a moment survives, and the relaxation keeps the starting symmetry unless such an order lowers it. All this is at 0 K, for perfectly ordered crystals, without zero-point energy, spin–orbit coupling, a Hubbard U or long-range dispersion forces. VASP gives the energies, forces and stresses, and our own optimiser moves the atoms and the cell, with the stress corrected for the finite cutoff.", "caveats": ["It usually exists as a random alloy. This is an ordered model of it, of the Cu₃Au type."]}, "structure": {"cell": {"a": 4.103}, "sites": [["Pd", "1a", 0, 0, 0], ["Au", "3c", 0, 0.5, 0.5]], "relaxed_in": "PBE", "starting_structure": "a calculated one from the Materials Project", "before_relaxation": {"space_group": "Pm-3m", "cell": {"a": 4.071}, "sites": [["Pd", "1a", 0, 0, 0], ["Au", "3c", 0, 0.5, 0.5]]}}, "values": {"volume_Å3_per_atom": 17.26, "density_g_per_cm3": 16.77, "formation_energy_eV_per_atom": -0.073, "band_gap_eV": 0.0, "magnetic_order": "none"}, "notes_on_the_results": {"notes": ["Relaxed PdAu₃: space group Pm-3m, 4 atoms in the primitive cell, 17.26 Å³ per atom, 16.77 g/cm³", "Neighbours: Pd has 12 Au at 2.90 Å [cuboctahedron]. Au has 4 Pd at 2.90 Å and 8 Au at 2.90 Å [cuboctahedron].", "Formation energy: −0.073 eV per atom, from fcc Pd (space group Fm-3m, ferromagnetic in PBE, unlike the real metal) and fcc Au (space group Fm-3m).", "Magnetism: no moments. No lower state came from starting with parallel spins.", "Band gap (PBE): none, so it is a metal. The density of states at the Fermi level, averaged over about 0.1 eV, is 0.35 per eV per atom."]}, "run_times": {"this_calculation": ["The learned potential PET-MAD, first guess at the structure, which DFT may not use (4 atoms): 17 s on 4 vCPUs (AMD EPYC).", "VASP, PBE single point, 3 runs (4 atoms, light settings): from 10 s (500 k-points) to 21 s (500 k-points, spin-polarised) on 16 vCPUs, summing to 49 s.", "The learned potential PET-OMat, finite-difference Hessian to precondition DFT's relaxation, 2 runs (4 atoms): 10 to 11 s each on 4 vCPUs (AMD EPYC).", "VASP, PBE relaxation, 2 runs (4 atoms, 2 steps): 24 s (250 k-points) and 58 s (1,458 k-points) on 16 vCPUs (AMD EPYC).", "VASP, PBE single point with band energies (4 atoms, 686 k-points, bands at 78 k-points): 28 s on 16 vCPUs (AMD EPYC).", "Together these used 45 vCPU-minutes."]}}